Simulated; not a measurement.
{"formula": "MgCdTe2", "space_group": "Cm", "property": "point defect", "of": {"defect": "Li on Mg's site", "site": ["Mg", "2a", 0.2507, 0, 0.7508]}, "method": {"name": "HSE06 supercell at one k-point, with the atoms held where r²SCAN+rVV10 left them after a search in PBEsol, and corrected for its size", "program": "VASP 6.6.1, with our DFT code for the band gap and the permittivities, and pydefect 0.10.1 for the correction", "known_error": "Only two deep acceptors' levels were checked, which were 0.06 and 0.13 eV deeper than measured."}, "notes": ["Charges from +1 to −1 were calculated, in a supercell of 48 atoms whose images lie 12.1 Å apart. There, at one mean-value k-point, away from Γ, VASP relaxed eleven defect structures with PBEsol, and then, with r²SCAN+rVV10, the best at each charge that the defect held. A relaxation stops, often at its first step in the second functional, once it is predicted to gain under 4 meV more in the first or 8 meV in the second, and that gain is counted. One that runs out of steps may have up to 50 meV left. The size correction (after Kumagai and Oba) uses a static permittivity of 8.6 to 8.7 by axis. Of two sites it is on the one that is lowest at a charge of −1, by 0.00 eV in PBEsol. Its other charges were started only there, and on another site its levels may differ.", "This Li has no valence electron left to give once the defect's charge is −1, so at +1 the further holes are on the host's atoms. Only the nearest neighbours are listed, so longer bonds may be left out.", "The remaining notes are on the crystal's structure and ground state.", "The gap in r²SCAN+rVV10 is typically 20 to 30% too narrow, by our tests.", "With spin–orbit coupling a gap in r²SCAN+rVV10 is usually too narrow, so it needn't be nearer the real one than the gap without."], "caution": "Some of these results are doubtful; see the notes after them.", "structure": {"cell": {"a": 15.197, "b": 4.586, "c": 7.92, "beta": 100.07}, "sites": [["Mg", "2a", 0, 0, 0], ["Mg", "2a", 0.2507, 0, 0.7508], ["Cd", "2a", 0.5011, 0, 0.5003], ["Cd", "2a", 0.7504, 0, 0.2471], ["Te", "2a", 0.065, 0, 0.6922], ["Te", "2a", 0.3123, 0, 0.4398], ["Te", "2a", 0.5613, 0, 0.1826], ["Te", "2a", 0.814, 0, 0.9322]], "relaxed_in": "r²SCAN+rVV10", "starting_structure": "a calculated one from the Alexandria database"}, "values": {"host_band_gap_eV": 2.39, "stable_charges": [1, -1], "further_charges_may_be_stable": true, "transition_levels": [{"charges": "+1/-1", "above_valence_band_eV": 0.13, "below_conduction_band_eV": 2.26}]}, "ground_state": {"method": "r²SCAN+rVV10", "program": "our DFT code", "energy_above_hull_meV_per_atom": 2, "magnetic_order": "none"}, "notes_on_the_results": {"notes": ["VASP then ran HSE06 on three of the defect's structures and on the perfect cell, with the atoms held. Those are the states that were stable in r²SCAN or might become so, and the hybrid hasn't tested any other charge. The valence-band top is the perfect cell's highest level, moved by r²SCAN's step from its k-point to the true top, and the gap of 2.4 eV is HSE06's by our DFT code. These values leave out spin–orbit coupling, which narrows the ground state's gap by 0.25 eV.", "As the Fermi level rises through the gap, the defect's charge goes from +1 to −1. (+1/−1) lies 0.13 eV above the valence-band top and 2.26 eV below the conduction-band bottom. It takes more than one electron at once, but there the charge 0 lies 0.03 eV higher by a hydrogen-like estimate, so near that a negative U isn't shown.", "Counting from the valence-band top, the study from r²SCAN+rVV10's energies, in the same gap, has (0/−1) shallow, about 0.099 eV from the valence-band top by a hydrogen-like model.", "At a charge of −1, it has 4 Te at 2.72 Å, where Mg had 4 Te at 2.78 Å. At a charge of +1, it has 4 Te at 2.61 to 2.79 Å, where Mg had 4 Te at 2.78 Å, and lies 0.6 Å off the site, and 2 Te atoms have moved 0.8 to 0.9 Å off their sites, and two Te have formed a bond of 2.85 Å.", "In HSE06 some of the charge is in a band at a charge of 0, so that state is left out.", "These further numbers aren't settled. A state at a charge of 0 isn't counted, since some of the charge is in a band. If it is counted, then by HSE06's own states, at +1, 0 and −1, (+1/0) lies 0.00 eV above the valence-band top, and (0/−1) lies 0.26 eV above the valence-band top. The energy of so spread a hole depends on the cell. At its one k-point, the perfect crystal's highest filled level lies 0.08 eV below the valence-band top, and the hole gains up to 0.08 eV by exchange with itself.", "A charge of 0 came out stable in r²SCAN, and here its energy is only an estimate, so the level that skips it may be false."]}, "run_times": {"this_property": ["Our DFT code, r²SCAN single point, 2 runs (8 atoms): 9 s (36 k-points) and 25 s (128 k-points) on 4 vCPUs.", "Our DFT code, r²SCAN single point with band energies (8 atoms, 36 k-points, bands at 100 k-points): 13 s on 16 vCPUs (AMD EPYC).", "Our DFT code, r²SCAN single point with band energies, 4 runs (8 atoms): from 8 s (36 k-points, bands at 10 k-points) to 24 s (80 k-points, bands at 4 k-points) on 4 vCPUs (AMD EPYC), summing to 51 s.", "Our DFT code, HSE06 single point with band energies (8 atoms, 36 k-points, bands at 1 k-point): 64 s on 16 vCPUs (AMD EPYC).", "Our DFT code, r²SCAN DFPT Γ-point phonons, permittivity and Born charges with their ground state (8 atoms, 72 k-points, further k-points of its own for the field's response): 1.8 min on 16 vCPUs (AMD EPYC).", "pydefect, finite-size charge corrections, 12 runs: 2 s each on 4 vCPUs (AMD EPYC), summing to 24 s.", "Its runs, timed or not, include those on the perfect crystal, and the semilocal search for the defect's structures."]}}